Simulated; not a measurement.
{"formula": "Bi2(SO4)3", "space_group": "R-3c", "property": "relaxed structure and formation energy", "method": {"name": "r²SCAN", "program": "dft", "known_error": "On oxides and halides in our tests, it missed measured formation enthalpies by 0.07 eV per atom and volumes by 1% on average. Its competing phases and elements may have used any of our builds. Put on one zero, their energies agreed within 0.13 meV per atom in nine of ten, but about one magnetic run in fifty ended in another state."}, "notes": ["The values with spin–orbit coupling rest on a further run, with no atom moved. All the others leave it out. In our tests on four compounds of Pb, formation energies lay 0.12 eV per atom below measured enthalpies on average without the coupling, and 0.03 below with it.", "The hull is built from a list of measured and predicted phases of these elements, in the same method. Most of those were relaxed by a learned potential and then loosely by DFT, which in a few left the potential's cell as it was.", "Without spin–orbit coupling, which lowers free atoms of Tl, Pb, Bi and Po, the cohesive energy is too high.", "A label such as O1 counts that element's sites, in the structure's order.", "The formation energy is relative to rhombohedral Bi, orthorhombic S₈ and O₂ molecules.", "With spin–orbit coupling a gap in r²SCAN is usually too narrow, so it needn't be nearer the real one than the gap without."], "structure": {"cell": {"a": 9.343, "c": 23.494}, "sites": [["Bi", "12c", 0, 0, 0.1424], ["S", "18e", 0.3, 0, 0.25], ["O", "36f", -0.0016, 0.2104, 0.1982], ["O", "36f", 0.016, 0.2001, 0.9184]], "relaxed_in": "r²SCAN", "before_relaxation": {"source": "a calculated one from the Alexandria database", "space_group": "R-3c", "cell": {"a": 9.408, "c": 23.776}, "sites": [["Bi", "12c", 0, 0, 0.1425], ["S", "18e", 0.297, 0, 0.25], ["O", "36f", 0.0011, 0.2089, 0.1984], ["O", "36f", 0.0193, 0.2032, 0.9178]]}}, "values": {"formation_energy_eV_per_atom": -1.429, "energy_above_hull_meV_per_atom": 40, "cohesive_energy_eV_per_atom": 4.22, "band_gap_eV": 4.52, "gap_is_direct": true, "least_direct_gap_eV": 4.52, "density_g_per_cm3": 3.96, "volume_Å3_per_atom": 17.41, "magnetic_order": "none", "formation_energy_with_spin_orbit_eV_per_atom": -1.358, "band_gap_with_spin_orbit_eV": 3.34, "least_direct_gap_with_spin_orbit_eV": 3.34, "dimensions_of_bonding": 3, "is_polar": false, "nearest_neighbours_Å": {"S–O": 1.47, "Bi–O": 2.3}, "neighbours": {"Bi": "6 O (3 at 2.30 and 3 at 2.37 Å) [BiO₆ octahedron, angles 85 to 94°]", "S": "4 O (2 at 1.47 and 2 at 1.48 Å)", "O1": "1 S at 1.47 Å and 1 Bi at 2.37 Å (S–O–Bi 158°)", "O2": "1 S at 1.48 Å and 1 Bi at 2.30 Å (S–O–Bi 140°)"}, "lowest_mixture_of_other_formulas": [{"formula": "Bi2O(SO4)2", "space_group": "P-1", "share_of_atoms": 0.574, "formation_energy_eV_per_atom": -1.482}, {"formula": "Bi2S6O21", "space_group": "P-1", "share_of_atoms": 0.426, "formation_energy_eV_per_atom": -1.36, "structure_is_from": "the Materials Project"}], "energy_above_that_mixture_meV_per_atom": 1}, "measured": ["Measured on Bi2(SO4)3 (phase not stated): density 5.08 g/cm³.", "Measured on Bi2(SO4)3 (phase not stated): formation enthalpy -2544.3 kJ/mol (298 K).", "Measured on Bi2(SO4)3 (phase not stated): formation enthalpy -607.1 kcal/mol (298 K)."], "notes_on_the_results": {"notes": ["DFT reaches this structure both by itself and after a learned potential has taken the relaxation's first steps. No distortion of lower symmetry was looked for, except any that an order of spins or orbitals brings, so the crystal may be unstable against one.", "Through its 6 O, Bi shares corners with 6 S. Through its 4 O, S shares corners with 4 Bi.", "The crystal lies 40 meV per atom above another structure of this formula, one from the Materials Project in space group C2/c. That structure has a formation energy of −1.469 eV per atom and 14.3 Å³ per atom, and is listed with 34 atoms in its primitive cell. On its own mesh of k-points, that structure's gap is 5.0 eV in r²SCAN.", "No moments survive from a start with parallel spins.", "The band gap is direct, at Γ.", "Without spin–orbit coupling, a wide gap in r²SCAN of an oxide of Bi is typically within about 10% of the measured edge of absorption."]}, "run_times": {"relaxation_and_ground_state": ["The learned potential PET-MAD, first guess at the structure, which DFT may not use (34 atoms): 19 s on 4 vCPUs (AMD EPYC).", "r²SCAN single point, 3 runs (34 atoms, 16 k-points): from 12 s to 23 s (spin-polarised) on 4 vCPUs (AMD EPYC), summing to 55 s.", "r²SCAN single point (34 atoms, 4×4×4 k-mesh): 8 s on 16 vCPUs (AMD EPYC).", "r²SCAN relaxation, 2 runs (34 atoms, 16 k-points): 10 s (5 steps) and 15 s (10 steps) on 16 vCPUs (AMD EPYC).", "r²SCAN single point with band energies (34 atoms, 16 k-points, bands at 30 k-points): 11 s on 16 vCPUs (AMD EPYC).", "r²SCAN single point with band energies (34 atoms, 16 k-points, bands at 3 k-points): 13 s on 4 vCPUs (AMD EPYC).", "r²SCAN+SOC single point with band energies, 2 runs (34 atoms, 16 k-points): 17 s (bands at 9 k-points) and 20 s (with a search for the band edges over many further k-points) on 16 vCPUs (AMD EPYC).", "Together these used 27 vCPU-minutes."]}}